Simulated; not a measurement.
{"formula": "Ca3Ru4Ge4", "space_group": "I-43m", "property": "orbital make-up of the electronic states", "method": {"name": "r²SCAN, with Löwdin's projections of the states", "program": "our DFT code", "known_error": "In our tests on 61 crystals, our DFT code and VASP agreed within 0.05 eV on a centre and 1 point on a share nine times in ten, but another choice of orbitals often changes a share by 10 to 60% of itself, and typically moves a centre by 0.1 eV, or by 0.3 for an early metal's d and 0.7 for a metal's p."}, "notes": ["Our DFT code projects the states on free atoms' orbitals, made orthogonal by Löwdin's method, and our own script averages over energy, so counts and shares are approximate.", "A shell's centre is the mean energy of the middle 80% of its filled states, over all its element's atoms, and its marks are the means around their 10% and 90% points. Its count includes its share of the bonds, so a formally empty shell has one too.", "Energies are from the Fermi level, and states are counted down to −12 eV, or −17 for Ge 4s and Ge 4p. A shell may have gaps between its marks, so its centre is a mean and needn't be a level. Weight in a distant band can pull a mark far out, and the centre too.", "Densities of states are of both spins, and are converged to about 5%, except beside narrow peaks and in dips. Those at the Fermi level are averaged over about 0.1 eV, so beside a steep edge they take in its tail.", "The rest of the states lies in shells that aren't named, such as most elements' outer s, or in no orbital, as between the atoms. Most metals' empty p shells aren't projected on, so their neighbours' counts and shares take in part of that weight.", "The empty d shell of Ca is projected on for the shares, and not for the counts.", "The d shell of Ca is wide enough to take in part of the neighbours' states, so its weight at the Fermi level can be too high."], "values": {"filled_shells": {"Ru 4d": {"electrons_per_atom": 7.6, "centre_eV": -2.33, "lower_mark_eV": -4.7, "upper_mark_eV": -0.7}, "Ge 4s": {"electrons_per_atom": 1.5, "centre_eV": -9.07, "lower_mark_eV": -9.8, "upper_mark_eV": -5.9}, "Ge 4p": {"electrons_per_atom": 3.1, "centre_eV": -3.11, "lower_mark_eV": -4.7, "upper_mark_eV": -1.1}}, "states_at_the_fermi_level_per_eV_per_atom": 0.35, "mean_states_per_eV_per_atom_in_ranges_from_the_fermi_level": {"−1.5 to 0 eV": 0.83, "−0.3 to 0 eV": 0.45, "0 to 0.3 eV": 0.53, "0 to 1.5 eV": 0.36}, "shares_at_the_fermi_level_percent": {"Ru 4d": 59, "Ge 4p": 17, "Ca 3d": 12, "Ge 4s": 3, "the rest": 9}, "states_at_the_fermi_level_per_eV_per_atom_of_its_element": {"Ca 3d": 0.16, "Ru 4d": 0.56, "Ge 4s": 0.032, "Ge 4p": 0.16}}, "structure": {"cell": {"a": 7.559}, "sites": [["Ca", "6b", 0, 0.5, 0.5], ["Ru", "8c", 0.1317, 0.1317, 0.1317], ["Ge", "8c", 0.314, 0.314, 0.314]], "relaxed_in": "r²SCAN", "starting_structure": "a calculated one, made by putting other elements into a structure from the Materials Project or the Crystallography Open Database and relaxing it with the learned potential PET-OMat"}, "ground_state": {"method": "r²SCAN", "program": "our DFT code", "energy_above_hull_meV_per_atom": 24, "magnetic_order": "none"}, "notes_on_the_results": {"notes": ["Within 1.5 eV of the Fermi level the density of states, per eV and atom and averaged over about 0.1 eV, is highest (1.47) at −1.20 eV. It stays above half of that from −1.93 to −0.88 eV, which reaches beyond those 1.5 eV. Within 1.5 eV of the Fermi level it is lowest (0.019) at the upper end of that range."]}, "run_times": {"this_property": ["Our DFT code, r²SCAN single point with density of states, 2 runs (11 atoms, 7×7×7 k-mesh, 12×12×12 k-mesh for the density of states): 18 to 20 s each on 16 vCPUs (AMD EPYC).", "Of these, the runs added for the analysis of the shells (methods run: r²SCAN) used 5.3 vCPU-minutes.", "Of these, the runs added for the analysis of the Fermi level (methods run: r²SCAN) used 4.8 vCPU-minutes.", "A calculation may also rest on runs that weren't added for it."]}}